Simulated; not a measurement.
{"formula": "Cu3ScO6", "space_group": "Cmmm", "property": "lattice thermal conductivity", "of": {"temperature_K": 600}, "method": {"name": "the phonons' Boltzmann equation with three-phonon, four-phonon and isotope scattering but none by spins, and wave-like tunnelling between branches, on forces from r²SCAN", "program": "The DFT code, phono3py 4.13 and FourPhonon 1.3, with our own scripts for the force constants", "known_error": "In our tests near 300 K, some in PBEsol, crystals that were too anharmonic for this method or had imaginary modes came out at 0.3 to 4 times the measured value."}, "notes": ["The crystal is taken as perfectly ordered, and any mixing of its elements on one kind of site, as in a solid solution, would usually lower the conductivity, and greatly if their masses differ widely.", "The forces are those of the antiferromagnetic state that was calculated, at 0 K. Heat that the spins carry is left out, and so is their scattering of phonons. That scattering would lower the lattice's part, above all where the spins are disordered. In our test at 300 K, MnF₂, MnO and MnTe, and NiO and Fe₂O₃ with a U, came out at 0.7 to 1.4 times their measured conductivities, but Cr₂O₃ at 3.4 times.", "An element's sites are numbered in the order in which the structure lists them.", "Wavevectors q are in the reciprocal axes of the conventional cell.", "The remaining notes are on the crystal's structure and ground state.", "r²SCAN can choose the wrong magnetic order, or give one to a crystal that really has none."], "caution": "Some of these results are doubtful; see the notes after them.", "structure": {"cell": {"a": 6.753, "b": 9.57, "c": 3.137}, "sites": [["Cu", "2a", 0, 0, 0], ["Cu", "4f", 0.25, 0.25, 0.5], ["Sc", "2b", 0.5, 0, 0], ["O", "4j", 0, 0.3525, 0.5], ["O", "8p", 0.1984, 0.1263, 0]], "relaxed_in": "r²SCAN", "starting_structure": "a calculated one from the Alexandria database"}, "values": {"conductivity_W_per_m_K": null}, "ground_state": {"method": "r²SCAN", "program": "dft", "energy_above_hull_meV_per_atom": 51, "magnetic_order": "antiferromagnetic"}, "notes_on_the_results": {"notes": ["The conductivity isn't settled, since at 600 K the calculated widths of its phonons are on average 8.0% of their frequencies, and we trust this perturbation theory only up to 8%. The fitted force constants give no imaginary phonon.", "The solution itself came to 5.01 W/(m K), as a mean over directions. That and the figures below may be far off, and count as no values. In our tests, crystals that were too anharmonic mostly came out at 0.4 to 0.9 times their measured conductivities, but CuI at 4 times. The force constants were fitted to the forces in 64 randomly displaced supercells, without the long-range forces of Born charges, which couldn't be calculated.", "By direction, the solution came to 4.94 W/(m K) along a, 5.07 along b and 5.04 along c.", "The heat capacity is 3.78 MJ/(m³ K). In displacements as large as classical thermal motion's, the cubic forces are 23% of the harmonic ones. The strongest bonds set that figure, which says little of a loosely held atom. Over all the modes, most of which carry little heat, the phonons' widths are on average 8.0% of their frequencies. Four-phonon collisions make 18% of the scattering of those that carry the heat.", "Half of the heat is carried by phonons below 65 cm⁻¹, and nine tenths below 249, in a spectrum that reaches 736. Half is carried by free paths of over 29 nm, in modes that hold 0.28% of the heat capacity. Half is carried by phonons that are faster than 3.5 km/s, and half by those that live longer than 6.1 ps. These medians follow whichever modes still carry the heat, so more scattering can raise them.", "By frequency, in steps of 50 cm⁻¹ from zero, the shares of the heat are 29, 41, 10, 6, 4, 2, 2 and 2%, with 4% above 400. By branch, counted from the lowest at each wavevector, the first 6 carry 31, 25, 23, 2, 2 and 2%, and the other 24 together 15%.", "These are the 8 modes with the largest shares of the heat on this mesh of 910 wavevectors, each with its number of equivalent wavevectors, its frequency, speed and lifetime, and their joint share: branch 1 at q = (1/7, 0, 0), ×2, 24 cm⁻¹, 3.4 km/s, 190 ps, 8.0%; branch 3 at q = (0, 1/5, 0), ×2, 57 cm⁻¹, 8.1 km/s, 32 ps, 7.2%; branch 2 at q = (0, 0, 1/13), ×2, 27 cm⁻¹, 3.3 km/s, 100 ps, 5.0%; branch 3 at q = (0, 0, 1/13), ×2, 57 cm⁻¹, 6.7 km/s, 19 ps, 3.6%; branch 1 at q = (1/7, 1/5, 0), ×4, 31 cm⁻¹, 3.1 km/s, 50 ps, 3.1%; branch 3 at q = (0, 1/5, 1/13), ×4, 74 cm⁻¹, 6.8 km/s, 9.8 ps, 3.0%; branch 2 at q = (1/7, 1/5, 1/13), ×8, 53 cm⁻¹, 4.0 km/s, 14 ps, 2.5%; branch 2 at q = (0, 1/5, 1/13), ×4, 45 cm⁻¹, 4.1 km/s, 23 ps, 2.5%. The modes nearest Γ also stand for the longer waves that the mesh misses, so their shares, and those of the lowest frequencies, depend on the mesh. The four-phonon rates are sampled at random, so the lifetime and share of a mode that is scattered mostly that way can be far off.", "It would be 25% higher without four-phonon scattering, the same with one isotope of each element, and the same by relaxation times. Tunnelling between modes gives 12% of it, or 0.61 W/(m K), which is left out of the shares of the heat above. Our own correction for the longest sound waves, which phono3py's mesh samples poorly, gives 16% of the conductivity. In grains of 100 nm, whose walls scatter every phonon, it is 3.40 W/(m K), or 68% as much. That includes 0.61 W/(m K) of tunnelling, which was calculated again with the walls' scattering added to the modes' widths. Of the heat in those grains, tunnelling aside, half is carried below 91 cm⁻¹ and nine tenths below 341, and the lowest three branches carry 68%. With tunnelling, the conductivity within such a grain is 3.13 W/(m K) along a, 3.39 along b and 3.68 along c. Tunnelling isn't calculated again for the mean values without four-phonon scattering and with one isotope of each element, but is held at 0.61 W/(m K).", "By the fitted force constants, the lowest optical mode at Γ is 125 cm⁻¹, moving the atoms mostly along a, with 75% of its kinetic energy on Sc and 23% on Cu (22% on Cu2); and the lowest mode of the waves that double the cell, at q = (1, 0, 1/2), is 48 cm⁻¹, moving the atoms mostly along a, with 95% of its kinetic energy on Sc. A mode can be low because its atoms are heavy, so these shares needn't show which atom is held most loosely.", "At 600 K its phonons are strongly damped. Heat then also shifts their frequencies, which is left out, and can change the value by a third or more.", "A separate calculation of its harmonic spectrum, by frozen waves, found no imaginary mode at its own wavevectors.", "The remaining notes are on the crystal's structure and ground state.", "Without a U, the gap in r²SCAN of a compound with moments on an open d shell can be several times too narrow."]}, "run_times": {"this_property": ["Drawing of randomly displaced supercells: 2 s on 4 vCPUs (AMD EPYC).", "r²SCAN single point, 68 runs (spin-polarised): from 41 s (60 atoms, 36 k-points) to 4.6 min (100 atoms, 48 k-points) on 16 vCPUs (AMD EPYC), summing to 2.2 h.", "PBEsol+U single point, 5 runs (20 atoms, spin-polarised): from 11 s (3×3×3 k-mesh, light settings) to 32 s (192 k-points) on 4 vCPUs (AMD EPYC), summing to 85 s.", "PBEsol+U single point (20 atoms, 6×6×6 k-mesh, spin-polarised): 11 s on 16 vCPUs (AMD EPYC).", "PBEsol+U search for the lowest filling of the orbitals, 2 runs (20 atoms, 16 k-points, spin-polarised, light settings): 9 to 17 s each on 4 vCPUs (AMD EPYC).", "PBEsol+U relaxation (20 atoms, 5×5×5 k-mesh, spin-polarised, 6 steps): 16 s on 16 vCPUs (AMD EPYC).", "PBEsol+U single point with band energies, 2 runs (20 atoms, 192 k-points, spin-polarised): 20 s (bands at 15 k-points) and 24 s (bands at 104 k-points) on 16 vCPUs (AMD EPYC).", "phono3py and FourPhonon, phonon Boltzmann transport with three-phonon scattering and randomly sampled four-phonon processes, after a fit of force constants to given forces (10 atoms, 910 three-phonon q-points): 4.8 min on 16 vCPUs (AMD EPYC).", "Together these used 37 vCPU-hours."]}}